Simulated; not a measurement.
{"material": "amorphous SiO₂/largely crystalline HfO₂ with an oxide layer of 75% Yb and 25% Mg", "family": "dipole layers between amorphous silica and largely crystalline hafnia", "design": {"dopant": "Mg", "codopant": "Yb", "share": 75}, "added_cations_1e14_per_cm2": {"Mg": 1.81, "Yb": 5.44}, "method": "Learned potentials made this structure. NEP89 quenched the two films, and PET-MAD relaxed them, and then, with every mass set to 25 u, melted the middle of the stack at 5000 K, held it at 3200 K for 4.5 ps, cooled it to 1400 K in 9 ps and then to 100 K, and relaxed it. r²SCAN in VASP at 420 eV (PAW, Γ point, dipole correction) then relaxed it for up to 12 steps, towards 0.12 eV/Å. Atoms tagged 0 stayed where the potentials put them, and those tagged 2 moved as one body. A threshold shift is the vacuum step of a blank, which is the same stack with a layer of HfO₂, less this stack's. The learned potential is poor for open 4f shells, so it melted Lu in place of Yb, and only the DFT relaxation tells the two apart. There Yb is trivalent, with its 4f electrons held in the core, so their levels are left out of the gap. Our DFT code has no PAW file of Eu, Gd or Yb with 4f in the core, so VASP calculated these cells. The undoped ones are our DFT code's.", "check_against_measurements": "This method missed its check: for six elements, differences between mean shifts were 0.32 V off, where 0.25 was allowed and predicting no change gives 0.44. That supports a large change's direction, and not its size. The other quantities are unchecked. No measured shift was compared for Yb.", "limits": "There is no silicon channel, gate metal or fixed charge, and the layer was put at the interface by hand. The potentials have no explicit long-range electrostatics. PET-MAD's energies favour large dipoles more than r²SCAN's do, so it probably exaggerates differences between layers. The slab's free faces can set its gap. The melt's height is fixed by an assumed volume for each oxide, which the added thickness mostly repeats.", "note": "This is one small glass. Its step scatters from glass to glass by 0.6 to 1.2 V, depending on the layer, so only the mean of many is a prediction. A state's shares are of its weight inside VASP's PAW spheres, and another division would give other shares.", "zero_of_the_shifts": "The blank only adds HfO₂ to HfO₂, which should shift nothing, yet its vacuum step lies 0.26 ± 0.05 V from that of the stack with no layer, for an unknown cause. So the zero of these shifts is unsure by about that much, and those from the blank were mostly more negative than the measured ones.", "threshold_shift_of_all_cells_V": {"mean": -0.277, "standard_error": 0.067, "cells": 126, "mean_from_the_stack_with_no_layer": -0.003}, "r2SCAN": {"vacuum_step_hafnia_less_silica_eV": 1.58, "slab_gap_eV": 3.427, "highest_filled_state_shares": {"Si": 0.0, "O": 0.86, "Hf": 0.06, "Yb": 0.08, "Mg": 0.0}, "lowest_empty_state_shares": {"Si": 0.32, "O": 0.59, "Hf": 0.0, "Yb": 0.01, "Mg": 0.08}, "threshold_shift_V": -1.977, "largest_force_left_eV_per_angstrom": 0.118, "dopants": {"Mg": {"effective_coordination_number": 3.78, "oxygen_bond_angstrom": 1.991, "share_of_its_oxygens_on_Si": 0.5, "share_of_its_oxygens_on_Hf": 0.5}, "Yb": {"effective_coordination_number": 5.15, "oxygen_bond_angstrom": 2.19, "share_of_its_oxygens_on_Si": 0.54, "share_of_its_oxygens_on_Hf": 0.58}}, "Si_O_Si_bridges": 41, "oxygens_on_one_Si": 14, "O_O_bonds": 0}, "structure_from_the_learned_potentials": {"cell_angstrom": [10.5, 10.5, 30.0], "elements": "Si O O Si Si Si Si O O Si Si O Si O O O O O O Si O O Si O O O O Si O Si O Si O O O O O O Si O O O Si O Si O Si Si O Si O Si Si O O Si O O O O O O O Si O Si O O O O O O O O O O Hf O O O O O O Hf Hf O Hf Hf Hf Hf O Hf O O Hf Hf Hf O O O O O O Hf Hf O O O O O O O Hf O O Hf O O O O O Hf O Hf O O O O O O O Hf O Hf O Hf Hf O O O Hf O Hf Hf O Yb O Yb Yb O O O O O O Yb Mg O Yb Mg O Yb O", "tags": "1110011111001010100011011001101010001010101110000111001010011011011101011112112112111111121112112111212211211121221112212111221212211211211122111111111111111111111", "positions_angstrom": [[10.081, 2.206, 12.621], [7.78, 3.737, 11.017], [2.268, 7.505, 10.199], [3.596, 3.694, 6.725], [5.059, 10.08, 8.545], [7.193, 4.3, 12.429], [8.436, 8.918, 13.775], [0.262, 0.774, 12.076], [10.251, 3.28, 11.342], [1.894, 8.106, 11.61], [6.963, 6.134, 8.313], [6.933, 4.547, 8.603], [10.0, 9.996, 11.378], [4.485, 0.013, 5.335], [4.652, 3.428, 15.028], [4.47, 0.942, 7.849], [2.346, 2.26, 15.522], [0.477, 1.61, 7.992], [4.698, 9.013, 7.398], [1.615, 8.083, 7.184], [7.573, 3.57, 17.814], [10.183, 5.589, 9.528], [4.222, 6.594, 6.678], [8.172, 4.585, 13.66], [7.519, 1.106, 11.049], [10.227, 4.294, 7.334], [6.672, 10.283, 8.712], [4.439, 9.295, 11.496], [3.615, 2.138, 12.899], [5.058, 1.201, 6.332], [5.983, 3.244, 12.889], [3.952, 9.093, 5.934], [9.914, 10.37, 9.802], [4.401, 7.62, 5.398], [2.312, 8.982, 5.975], [0.42, 6.954, 7.112], [7.571, 10.042, 14.564], [8.428, 6.353, 7.61], [5.414, 4.06, 9.162], [5.656, 6.439, 7.421], [0.387, 8.68, 11.629], [4.059, 3.789, 8.273], [4.392, 3.419, 13.4], [4.794, 5.368, 10.043], [7.347, 2.383, 10.176], [4.502, 2.638, 5.881], [7.608, 0.792, 7.813], [0.862, 3.185, 7.809], [8.03, 2.126, 8.684], [5.777, 6.516, 10.886], [2.113, 7.052, 12.838], [0.438, 4.412, 10.437], [9.959, 5.845, 7.851], [2.048, 3.235, 6.709], [8.704, 9.723, 12.329], [10.395, 0.1, 8.246], [6.813, 6.96, 9.705], [1.39, 3.783, 9.236], [3.802, 5.15, 6.077], [4.386, 9.781, 9.944], [3.62, 4.81, 13.007], [8.996, 0.065, 7.384], [7.681, 7.566, 13.46], [3.913, 2.262, 15.896], [0.916, 9.347, 7.985], [2.104, 5.444, 12.932], [5.729, 2.699, 9.912], [4.868, 7.701, 11.408], [6.688, 1.162, 6.497], [1.64, 5.052, 11.34], [2.917, 7.122, 7.593], [6.409, 5.663, 12.053], [3.655, 10.103, 20.599], [2.268, 3.195, 19.785], [9.591, 10.111, 19.775], [6.809, 0.257, 24.665], [9.769, 1.328, 18.171], [4.098, 2.69, 17.492], [8.739, 6.033, 23.025], [4.334, 4.756, 20.115], [9.675, 2.356, 16.357], [10.003, 3.993, 22.284], [2.016, 9.802, 15.268], [8.495, 8.633, 18.933], [8.072, 4.462, 19.441], [2.103, 5.931, 19.205], [5.975, 6.999, 16.994], [5.297, 6.542, 20.048], [0.213, 2.307, 21.308], [5.337, 5.833, 23.534], [9.113, 7.624, 20.817], [5.689, 2.343, 21.753], [4.652, 8.158, 18.866], [3.65, 9.425, 23.493], [5.52, 9.91, 19.769], [10.391, 6.004, 21.653], [7.676, 7.611, 22.319], [4.666, 1.793, 20.064], [6.946, 8.702, 17.602], [9.756, 4.928, 16.122], [6.722, 4.835, 24.509], [1.101, 4.986, 14.068], [0.442, 7.534, 22.789], [5.569, 9.876, 23.474], [2.528, 7.945, 19.173], [6.689, 8.402, 20.512], [7.483, 2.7, 22.575], [6.333, 6.059, 21.758], [6.696, 1.726, 16.409], [3.76, 7.368, 21.189], [2.061, 2.496, 22.41], [9.882, 5.327, 19.743], [2.814, 0.568, 22.237], [6.135, 7.904, 23.645], [9.722, 8.422, 14.693], [3.642, 9.626, 16.46], [1.146, 1.451, 17.969], [6.455, 0.289, 21.858], [4.695, 4.12, 22.512], [7.065, 6.164, 18.969], [3.583, 6.565, 24.037], [2.956, 4.127, 21.491], [1.692, 7.532, 17.291], [6.09, 2.126, 18.34], [8.618, 9.291, 22.936], [9.962, 0.825, 22.38], [9.18, 10.141, 17.236], [8.974, 2.42, 24.614], [2.354, 9.748, 18.11], [1.91, 5.659, 22.002], [4.53, 1.311, 23.061], [0.691, 3.542, 15.542], [6.672, 3.267, 20.146], [8.251, 0.949, 23.495], [2.865, 9.392, 12.029], [10.312, 9.317, 21.584], [8.376, 4.076, 23.71], [9.484, 2.636, 19.734], [1.46, 0.822, 20.584], [7.073, 0.561, 18.993], [2.533, 7.692, 22.792], [1.528, 9.623, 22.541], [2.796, 1.063, 19.076], [3.202, 4.509, 18.366], [0.699, 2.432, 13.75], [2.232, 0.824, 13.744], [1.75, 4.418, 16.99], [0.36, 5.909, 17.854], [7.885, 3.45, 15.735], [1.072, 8.173, 20.383], [4.767, 8.145, 15.919], [4.301, 0.756, 15.409], [4.65, 0.257, 18.034], [7.093, 5.792, 15.924], [9.547, 7.566, 17.679], [8.755, 6.332, 14.761], [7.326, 10.33, 16.472], [8.661, 2.104, 13.328], [0.364, 8.983, 16.442], [2.825, 5.793, 9.736], [5.314, 10.126, 12.475], [6.876, 0.872, 12.996], [4.658, 5.766, 17.837]]}, "structure_after_r2SCAN": {"cell_angstrom": [10.5, 10.5, 30.0], "elements": "Si O O Si Si Si Si O O Si Si O Si O O O O O O Si O O Si O O O O Si O Si O Si O O O O O O Si O O O Si O Si O Si Si O Si O Si Si O O Si O O O O O O O Si O Si O O O O O O O O O O Hf O O O O O O Hf Hf O Hf Hf Hf Hf O Hf O O Hf Hf Hf O O O O O O Hf Hf O O O O O O O Hf O O Hf O O O O O Hf O Hf O O O O O O O Hf O Hf O Hf Hf O O O Hf O Hf Hf O Yb O Yb Yb O O O O O O Yb Mg O Yb Mg O Yb O", "tags": "1110011111001010100011011001101010001010101110000111001010011011011101011112112112111111121112112111212211211121221112212111221212211211211122111111111111111111111", "positions_angstrom": [[10.275, 2.347, 12.661], [7.985, 3.825, 10.881], [2.352, 7.782, 10.157], [3.596, 3.694, 6.725], [5.059, 10.08, 8.545], [7.504, 4.458, 12.309], [8.664, 9.079, 13.776], [0.347, 1.005, 11.878], [10.439, 3.543, 11.505], [2.016, 8.301, 11.616], [6.963, 6.134, 8.313], [6.933, 4.547, 8.603], [10.09, 10.161, 11.367], [4.485, 0.013, 5.335], [4.952, 3.671, 14.878], [4.47, 0.942, 7.849], [2.767, 2.393, 15.366], [0.477, 1.61, 7.992], [4.698, 9.013, 7.398], [1.615, 8.083, 7.184], [7.945, 3.815, 17.612], [10.274, 5.672, 9.512], [4.222, 6.594, 6.678], [8.564, 4.796, 13.446], [7.56, 1.229, 11.142], [10.227, 4.294, 7.334], [6.672, 10.283, 8.712], [4.597, 9.384, 11.525], [3.922, 2.378, 12.722], [5.058, 1.201, 6.332], [6.294, 3.443, 12.819], [3.952, 9.093, 5.934], [9.906, 10.373, 9.776], [4.401, 7.62, 5.398], [2.312, 8.982, 5.975], [0.42, 6.954, 7.112], [7.79, 10.162, 14.602], [8.428, 6.353, 7.61], [5.406, 4.088, 9.184], [5.656, 6.439, 7.421], [0.525, 8.887, 11.675], [4.059, 3.789, 8.273], [4.695, 3.652, 13.258], [4.85, 5.449, 10.034], [7.404, 2.445, 10.192], [4.502, 2.638, 5.881], [7.608, 0.792, 7.813], [0.862, 3.185, 7.809], [8.03, 2.126, 8.684], [5.869, 6.6, 10.868], [2.252, 7.174, 12.774], [0.583, 4.535, 10.44], [9.959, 5.845, 7.851], [2.048, 3.235, 6.709], [8.833, 9.919, 12.347], [10.395, 0.1, 8.246], [6.834, 7.053, 9.635], [1.39, 3.783, 9.236], [3.802, 5.15, 6.077], [4.44, 9.824, 9.964], [3.932, 5.041, 12.815], [8.996, 0.065, 7.384], [7.971, 7.697, 13.447], [4.34, 2.428, 15.732], [0.916, 9.347, 7.985], [2.372, 5.562, 12.812], [5.771, 2.764, 9.973], [4.961, 7.772, 11.418], [6.688, 1.162, 6.497], [1.867, 5.226, 11.205], [2.917, 7.122, 7.593], [6.667, 5.796, 11.948], [4.111, 10.337, 20.347], [2.763, 3.402, 19.557], [9.993, 10.292, 19.591], [7.243, 0.46, 24.425], [10.212, 1.453, 18.069], [4.505, 2.864, 17.323], [9.173, 6.237, 22.784], [4.767, 5.012, 19.913], [10.008, 2.516, 16.301], [10.437, 4.196, 22.043], [2.451, 9.965, 15.108], [8.955, 8.762, 18.733], [8.514, 4.664, 19.228], [2.586, 6.165, 18.969], [6.436, 7.192, 16.79], [5.752, 6.767, 19.83], [0.651, 2.52, 21.113], [5.771, 6.037, 23.294], [9.545, 7.813, 20.604], [6.129, 2.55, 21.532], [5.081, 8.358, 18.63], [4.083, 9.628, 23.252], [5.972, 10.117, 19.51], [10.823, 6.206, 21.436], [8.11, 7.815, 22.078], [5.144, 2.003, 19.821], [7.371, 8.891, 17.486], [10.2, 5.072, 15.966], [7.155, 5.038, 24.268], [1.442, 4.958, 13.928], [0.875, 7.738, 22.548], [6.003, 10.079, 23.234], [2.972, 8.174, 18.987], [7.106, 8.616, 20.307], [7.917, 2.903, 22.335], [6.754, 6.278, 21.532], [7.014, 1.996, 16.167], [4.171, 7.608, 20.934], [2.495, 2.7, 22.169], [10.332, 5.526, 19.53], [3.247, 0.772, 21.997], [6.569, 8.107, 23.404], [10.048, 8.642, 14.571], [4.081, 9.781, 16.287], [1.574, 1.67, 17.737], [6.888, 0.492, 21.617], [5.129, 4.324, 22.271], [7.529, 6.393, 18.787], [4.016, 6.768, 23.796], [3.398, 4.338, 21.27], [2.151, 7.751, 17.068], [6.506, 2.401, 18.149], [9.052, 9.494, 22.696], [10.396, 1.028, 22.14], [9.615, 10.311, 17.079], [9.408, 2.624, 24.374], [2.788, 9.964, 17.914], [2.344, 5.863, 21.762], [4.963, 1.514, 22.821], [1.079, 3.599, 15.518], [7.114, 3.501, 19.946], [8.685, 1.152, 23.255], [3.035, 9.537, 12.074], [10.741, 9.516, 21.39], [8.809, 4.279, 23.469], [9.919, 2.834, 19.54], [1.904, 1.058, 20.346], [7.512, 0.809, 18.68], [2.966, 7.895, 22.552], [1.962, 9.827, 22.3], [3.234, 1.294, 18.85], [3.675, 4.738, 18.163], [0.936, 2.39, 13.775], [2.641, 0.983, 13.649], [2.194, 4.582, 16.83], [0.837, 6.111, 17.657], [8.29, 3.631, 15.549], [1.48, 8.39, 20.141], [5.197, 8.312, 15.738], [4.723, 0.932, 15.168], [5.089, 0.443, 17.788], [7.569, 5.975, 15.76], [9.994, 7.738, 17.448], [9.234, 6.482, 14.604], [7.706, 10.603, 16.489], [8.848, 2.26, 13.379], [0.796, 9.186, 16.273], [2.954, 6.096, 9.716], [5.513, 10.223, 12.457], [6.994, 1.027, 13.147], [5.159, 5.928, 17.612]]}, "run_times": ["melt and quench of 2 cells with the learned potential PET-MAD, 64 runs (163 atoms): 2,110 to 5,695 s each on 4 vCPUs (AMD EPYC, Intel Xeon).", "r²SCAN relaxation in VASP, 128 runs (163 atoms): 940 to 15,876 s each on 16 vCPUs (AMD EPYC, Intel Xeon).", "HSE06 single point in VASP, 4 runs (163 atoms): 1,570 to 2,206 s each on 16 vCPUs (AMD EPYC)."]}